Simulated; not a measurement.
{"formula": "Rb2KMoF6", "space_group": "Fm-3m", "property": "magnetic ordering temperature, exchange couplings and magnons", "method": {"name": "r²SCAN+U (U = 2.7 eV on Mo) fit to collinear orders' energies, with a classical Monte Carlo", "program": "The DFT code and UppASD 6.0.2", "known_error": "On oxides and fluorides with a U it was mostly too low, and came within a quarter of the measured ordering temperature for 7 of 9 in our first test but only 1 of 11 in a second, where it gave 0.1 to 2 times the measured one, and it was far too high for a ferromagnetic iodide."}, "notes": ["These values belong to the calculated collinear order, which may well not be the real one, and another order would have others.", "The couplings are from the energies of collinear orders, with the relaxed crystal held. 10 runs were made, in cells of up to 40 atoms. The k-meshes have 12 to 36 points.", "The model leaves out anisotropy, which can hold a collinear order against a small gain.", "The Curie–Weiss temperature is much rougher than an ordering temperature, and can have the wrong sign where couplings compete.", "A coupling's neighbours are the number of such pairs that an atom of its first site has, on average.", "With the same couplings, quantum spins S would have mean-field and Curie–Weiss temperatures (S + 1)/S times as large as these classical ones.", "With a U the couplings and magnons may still be too strong. Classical spins order too low, which can hide that in the temperature.", "The remaining notes are on the crystal's structure and ground state.", "A real form can lie above another if it is made at high pressure or temperature. DFT can also misrank two forms, as r²SCAN puts rutile above anatase, and hcp Co above bcc.", "The gap in r²SCAN+U may be too narrow, but a U on Mo or W can also open a gap in a crystal that is really a metal.", "r²SCAN+U can choose the wrong magnetic order, or give one to a crystal that really has none."], "caution": "Some of these results are doubtful; see the notes after them.", "values": {"curie_temperature_K": null, "mean_field_temperature_K": null, "curie_weiss_temperature_K": -1.0, "model_keeps_the_order": false, "magnon_bandwidth_meV": null, "mean_spins_with_what_they_induce_μB": {"Mo": 3.0}, "chief_couplings": [{"pair": "Mo–Mo", "distance_Å": 6.42, "neighbours": 12, "J_meV": -0.02}, {"pair": "Mo–Mo", "distance_Å": 9.08, "neighbours": 6, "J_meV": 0.0}]}, "structure": {"cell": {"a": 9.083}, "sites": [["Rb", "8c", 0.25, 0.25, 0.25], ["K", "4a", 0, 0, 0], ["Mo", "4b", 0.5, 0.5, 0.5], ["F", "24e", 0.2735, 0, 0]], "relaxed_in": "r²SCAN+U (U = 2.7 eV on Mo)", "starting_structure": "a calculated one from the Materials Project"}, "ground_state": {"method": "r²SCAN+U", "program": "dft", "energy_above_hull_meV_per_atom": 12, "magnetic_order": "ferromagnetic", "kind_of_order_is_decided_in_this_method": false}, "notes_on_the_results": {"notes": ["They are fitted to E = −Σ J e·e over pairs of unit vectors, so a positive J favours parallel spins. There are 2 couplings, out to 9.1 Å, which take in those of longer bonds. The fit misses the energies by 0.00 meV per spin, where those energies span 0.17 meV per spin. One of the orders lies 0.17 meV per spin below the calculated order.", "All of one atom's couplings add up to: Mo −0.27 meV.", "Cooled in UppASD, the model ends in another collinear order, 0.17 meV per spin below this order. In that state the Mo–Mo pairs at 6.42 Å that are parallel in this order have a mean cosine of −0.33, and the Mo–Mo pairs at 9.08 Å that are parallel in this order have a mean cosine of +0.33.", "In a classical Monte Carlo (UppASD) the cooled state orders at 0.12 K, against 0.31 K in mean field. Since that state isn't the collinear order that was calculated, neither of its temperatures is given as a value.", "The remaining notes are on the crystal's structure and ground state.", "The crystal lies 12 meV per atom above another structure of this formula, one from our own calculations in space group I4/m.", "The magnetic order is undecided, since the lowest states are too close to rank with confidence.", "The gap depends on the order: in r²SCAN+U and on the same k-points, another state, with opposed spins and no net moment, has a gap that is 0.08 eV wider."]}, "run_times": {"this_property": ["r²SCAN+U single point, 6 runs (spin-polarised): from 15 s (20 atoms, 36 k-points) to 28 s (40 atoms, 16 k-points) on 4 vCPUs (AMD EPYC), summing to 2.0 min.", "r²SCAN+U single point, 4 runs (40 atoms, 12 k-points, spin-polarised): 13 to 16 s each on 16 vCPUs (AMD EPYC), summing to 59 s.", "UppASD, classical Heisenberg Monte Carlo temperature scan with the model's ground state (1 spin and 9 couplings per cell, supercells of some thousands of spins): 24 s on 16 vCPUs (AMD EPYC).", "Together these used 30 vCPU-minutes."]}}